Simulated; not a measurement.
{"formula": "LiTa3O8", "space_group": "C2/c", "property": "band gap under pressure", "method": {"name": "r²SCAN, from cells of slightly less and more volume with the shape and atoms relaxed, at 0 K", "program": "dft", "known_error": "In our tests of r²SCAN on nine mostly stiff crystals without moments, the gap's dE/d ln V was on average 1.0 eV from the measured one and its dE/dP 7 meV per GPa, though a soft crystal's error per GPa can be many times that."}, "notes": ["The slopes leave out spin–orbit coupling, which can change them.", "The remaining notes are on the crystal's structure and ground state.", "In a wide-gap oxide of Ti, V, Nb, Ta, Mo or W, the gap in r²SCAN is typically 0 to 15% below the measured edge of absorption, by our tests."], "caution": "The crystal's structure or ground state is in some doubt; see the notes after the results.", "structure": {"cell": {"a": 9.429, "b": 11.564, "c": 5.044, "beta": 90.94}, "sites": [["Li", "4e", 0, 0.1572, 0.25], ["Ta", "4e", 0, 0.6692, 0.25], ["Ta", "8f", 0.2406, 0.0868, 0.7463], ["O", "8f", 0.1167, 0.197, 0.6048], ["O", "8f", 0.1165, 0.3219, 0.0754], ["O", "8f", 0.1325, 0.4366, 0.5818], ["O", "8f", 0.1461, 0.0491, 0.064]], "relaxed_in": "r²SCAN", "starting_structure": "a calculated one from the Materials Project"}, "values": {"gap_slope_with_pressure_meV_per_GPa": 8.5, "gap_slope_with_log_volume_eV": -1.01, "least_direct_gap_slope_with_log_volume_eV": -1.04, "hydrostatic_bulk_modulus_GPa": 119}, "ground_state": {"method": "r²SCAN", "program": "dft", "energy_above_hull_meV_per_atom": 0, "band_gap_eV": 3.93, "band_gap_with_spin_orbit_eV": 3.9, "magnetic_order": "none"}, "notes_on_the_results": {"notes": ["With 2% less and more volume (steps of 0.02 in ln V), and the shape and atoms relaxed, the pressure changes by +2.51 and −2.25 GPa, which is a bulk modulus of 119 GPa. Each 1% of volume changes a by 0.32%, b by 0.39% and c by 0.30%, and the angles too.", "The r²SCAN gap changes by +24 meV when squeezed and by −16 meV when stretched, so dE/d ln V is −1.01 eV and dE/dP is 8.5 meV per GPa.", "The least direct gap changes by +24 meV when squeezed and by −18 meV when stretched, so its dE/d ln V is −1.04 eV and its dE/dP is 8.8 meV per GPa.", "The remaining notes are on the crystal's structure and ground state.", "Learned potentials relaxed some other structures of this formula and put them higher, and DFT didn't calculate them, so one may still be lower."]}, "run_times": {"this_property": ["r²SCAN relaxation in a fixed cell, 7 runs (24 atoms, 144 k-points): from 18 s (3 steps) to 2.7 min (10 steps) on 16 vCPUs, summing to 11 min.", "r²SCAN single point with band energies, 3 runs (24 atoms, 36 k-points, bands at 55 k-points): 6 to 16 s each on 16 vCPUs, summing to 36 s.", "Together these used 3.0 vCPU-hours."]}}